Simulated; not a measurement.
{"film": "CoAl", "face": "CoAl(110)", "precursor": "CoCl2", "co_reactants": ["AlI3", "H2"], "about": "A calculated cycle of thermal atomic layer deposition (ALD), in growth on one face of the film itself, so it says nothing of nucleation on another material. Its values are calculated, and use a measurement only where they say so. The precursor and the process may never have been tried, and volatility wasn't calculated. * marks an adsorbed species, (g) a gas and (s) a solid. Formulas show which atoms are joined, and no multiple bonds.", "caveat": "In rev-vdW-DF2's tests of this slab with Cl, CO and an adatom, a finer k-mesh than the energies' moved an energy of adsorption by up to 0.02 eV (0.8%), a wider cell (where the site was the same) by 0.006 eV (0.3%), and more held layers by 0.04 eV (1.9%), where the percentages are of those energies' mean size. The clean slab has no moment in rev-vdW-DF2, but r²SCAN+rVV10 has a magnetic state that is 41 meV an atom lower, which isn't used.", "series": ["Thermal ALD on CoAl(110) with AlI3 and then H2, in which the metal's precursor changes", "Thermal ALD on CoAl(110) from CoCl2, in which the co-reactant changes", "Thermal ALD from CoCl2 and AlI3 and then H2, in which the film or its face changes"], "conditions": "CoCl2 at 10 Pa for 2 s, then AlI3 at 100 Pa for 10 s, then H2 at 100 Pa for 10 s, each followed by 5 s in vacuum. Single CoCl2 units are in equilibrium with larger molecules, which are taken to land as such units with no barrier. Single AlI3 units are in equilibrium with larger molecules, which are taken to land as such units with no barrier.", "method": {"slab": "The slab was cut from the crystal at rev-vdW-DF2's lattice (a = 2.839 Å), and is 6.2 Å thick, with its lowest 50% of atoms held and Al and Co outermost. It's the face that NiAl and RhAl have lowest in rev-vdW-DF2, and its surface energy is 5% above that of CoAl's own lowest, (210), at the middle of the film's range of chemical potentials.", "dft": "Plane-wave PAW DFT in our DFT code. Each adsorbed fragment and each step was calculated alone on a slab about 11 to 14 Å wide. Learned potentials proposed poses and paths, and rev-vdW-DF2 gave the structures and the adsorbates' harmonic vibrations. r²SCAN+rVV10, optB88-vdW and RPBE are single points on those. optB88-vdW is close kin to rev-vdW-DF2, so their agreement shows little. RPBE has no dispersion, and can leave a molecule unbound on those structures, which acts as a false barrier to its landing, so its kinetics means little for bulky precursors. r²SCAN+rVV10 would make this slab a magnet, so for states with a moment it ran without spin, and rev-vdW-DF2's change with spin was added. ", "network": "The steps were listed by rule: the loss of each ligand, the scissions of small fragments, chosen transfers of H and of ligands, and the ways to volatile products. A step outside that list may be faster. A metal complex or silane that any of our cycles doses is taken only in the pose in which it lands, even where a step makes it on the face. Some have a form that is lower by 0.2 to about 2 eV, so such a step can be far too slow. The co-reactant by itself runs on all this cycle's steps, which depend on the precursor's ligands, so its own deposit, and whether growth counts as self-limited, can differ greatly between cycles on one face.", "rates": "Harmonic transition-state theory, on the adsorbates' own modes less a saddle's lowest, with those under 50 cm⁻¹ raised to that, and ideal gases with their full entropy. There's no tunnelling, and equivalent paths count once. Diffusion and a molecule's landing in its adsorbed state are assumed to have no barrier. An atom joins or leaves a solid, with no barrier, as a bare adatom. On a flat face a lone one usually lies well above the solid, so the last ligand may leave more easily at a real step or island. A metal atom can also do so with one of the face's O, as at a kink, and in a further run with one halogen. Either can give etching, which may or may not be real. Where DFT's layers of a compound film's own elements, or of Al or Zn, gather into islands, atoms also pass straight between those and the solids, which can speed etching as well as growth, though a step's values are a lone adatom's. Other atoms first have to leave theirs.", "simulation": "Our own mean-field rate equations, with 15 sites a nm² and nothing fitted to measurements, ran from the clean face for up to 100 cycles. Residues can go on building up for thousands, so even a growth that isn't marked as still changing may later fall, or stop. By-products never return, one with a metal, Si or B but no C or H leaves no faster than its vapour pressure in that functional allows (where it isn't also a reactant, and the calculated solids and 100 Pa of O2 can make it up; RPBE's is often many powers of ten above the others', and can give false etching), and the face keeps its structure. In a cycle, residues stay on top and block the face, and a solid that their chemical potentials favour is only noted. The precursor was also run by itself, on the steps that all its cycles on this face share, and once more with its metal's carbides, nitrides, oxides and phosphides free to grow and one atomic layer of the film within reach. Any carbon of its own can also become graphite, with no barrier, in a third such run, and in no other. In those three its own O, and its N except on a nitride, are crowded as its other fragments are. No other solid has a surface of its own, so the model can miss the growth of an oxide that ends a real window. The cycles ended sooner only where they repeated exactly, or were very slow to integrate. Any others are marked as still changing if their deposit varied by over 5% plus 0.005 atoms a nm² in the last 30, unless they swing. A swing's mean can depend on the time steps. The metal and each calculated compound of the film's two elements can grow, with no barrier to nucleation or to mixing, though a bare metal atom reaches a compound only through its pure solid, and one atomic layer of the earlier film can react in each cycle, or in the whole of a reactant's run by itself. Many windows rest on that depth. Bare foreign adatoms that are under 1e-20 a site name no solid, unless the face also holds islands of them, or bare carbon chains.", "crowding": "A fragment's binding weakens as in DFT's layers of it, or of one with the same two or more atoms other than H, and steeply beyond the densest, which a small cell can make too sharp for a large ligand. Any other, and NH3, is raised by the layer's spreading pressure times its van der Waals footprint, and if it's volatile by at most its binding. Any attraction in DFT's layers is left out, unless single atoms gather into islands. A gas with a calculated vapour pressure counts as volatile above 1e-4 Pa, a sharp switch that can itself start or stop the growth. Only this cycle's own layers lend their curves, so another cycle on this face may crowd the same fragment differently. A molecule that may lie on top of the layer takes almost no room, so one that evaporates slowly can pile up past a layer. A metal complex's saddle is raised as its reactants are, and any other by the mean of its two sides. There are no hydrogen bonds between unlike species, so NH3 and H2O are hindered too much. In 5678 of our rev-vdW-DF2 calculations of a fragment or a saddle in a layer of another, made after this rule was chosen, the mean rise was 0.52 eV, and 0.80 eV by this rule, whose mean error was 0.50 eV (77% of the rises' mean size). 40% of those layers were of O, CO, Cl or F, and 75% on pure metals. A full layer can jam, since a step's products need their whole size in it, which can give a false lack of growth. Growth can be very sensitive to those sizes: making one residue 7% smaller cut one cycle's a hundredfold, and giving fragments that differ only in H their own sizes, in place of one, moved some onsets by over 200 K, in several functionals alike. The model also assumes that H crowds only H, that bare metal atoms crowd only each other, that a co-reactant's own O, N, halogen, Si, B, Al or Zn species crowd only each other (but for O beside a halide or oxide precursor), and that all the rest crowd each other. In DFT's layers those groups do crowd each other. The assumption stands in for a real layer's defects and for reactions on top of it, so the groups' amounts can add up to more than a real face holds. One further run has a single group."}, "checks_against_measurements": ["This model missed our pass mark against published processes (70% of each outcome right, and temperatures within 50 K, better than guessing their median and 75% in order). So did an earlier version, whose cases guided its changes. It ran at its own doses, on flat faces, and is fitted to no case, but wasn't built blind to any. Growth counted, self-limited or not, at any temperature that the paper tried, unless one foreign solid stayed favoured. The figures are rev-vdW-DF2's. Its new cases are too few for a pass. Of 6 processes that grew the metal, it grew it in 3, but all of those are just old cases with one more dose. In 6 that grew an oxide or a nitride, it grew no metal, but nothing else either. For 7 precursors, its temperatures of decomposition were a mean 219 K from the published ones (42% of the absolute temperature; +162 K with its sign), or 120 K (23%; +40 K) if their carbon can become graphite, against 85 K for guessing their median. Many of the published ones are only upper bounds, and one is disputed. On the old cases, which are no test of the changes, it grew the metal in 19 of the 24 that did (RPBE in 4, and rev-vdW-DF2 in 2 if every adsorbate crowds every other), and wrongly in 3 of the 11 that didn't. It was off by 78 K (16%; +58 K) in 18 lowest reported temperatures of growth, against 47 K for guessing, and by 267 K (50%; +255 K) in 8 of decomposition, or 126 K (24%; +37 K) with graphite, against 86 K. Temperatures outside 50 to 650 °C count as those ends, and without graphite 9 of the 15 precursors didn't decompose below 650 °C. Most of the processes that grew the metal burn the ligands of Ru, Rh or Ir, and none confirms the model's growth from a chloride, or of a silicide or an aluminide.", "Against the tabulated enthalpies of 26 whole reactions of 12 precursors (halides, carbonyls and RuO₄), for each molecule of precursor, the mean absolute error was 1.57 eV (47% of the mean size) in rev-vdW-DF2, 1.59 (47%) in r²SCAN+rVV10, 1.94 (57%) in optB88-vdW and 1.76 (52%) in RPBE. Every one was too far uphill in every method, so the methods' spread doesn't show this error. VASP repeated three of them in all but RPBE, and was a further 0.05 to 0.36 eV uphill (2% to 13% of the error). In rev-vdW-DF2, 93 differences between them of over 0.3 eV (5.1 on average) were 15% off, and 95% had the right sign. So rev-vdW-DF2 missed our pass mark (0.5 eV and 15%). For 3 that burn two precursors' ligands, the mean absolute error was 5.53 eV (8.9% of the mean size) in rev-vdW-DF2, 4.46 (7.1%) in r²SCAN+rVV10, 5.67 (9.1%) in optB88-vdW and 4.88 (7.8%) in RPBE. So rev-vdW-DF2 missed our pass mark (the same).", "Against 15 barriers of small molecules on Ru, Rh, Ir and NiAl, derived from measurements (three are those of functionals that match molecular beams, one of them RPBE), the mean absolute error was 0.41 eV (46% of the mean size) in rev-vdW-DF2, 0.50 (55%) in r²SCAN+rVV10, 0.35 (39%) in optB88-vdW and 0.16 (18%) in RPBE. On average rev-vdW-DF2 put the 7 from the gas 0.56 eV (77%) too low, the 5 splittings on the surface 0.29 eV (31%) too low and the 3 recombinations 0.28 eV (22%) too high. In rev-vdW-DF2, 29 differences between them of over 0.2 eV (0.87 on average) were 58% off, and 86% had the right sign. So rev-vdW-DF2 missed our pass mark (0.2 eV and 25%, with differences under 50% off and 85% right in sign). RPBE met it. Trends between faces are barely tested. No measured case had a halogen, a precursor or a large ligand, or was on Mo or a silicide.", "Against 9 binding energies of H, O and small molecules on Ru, Rh and Ir, derived from measurements, the mean absolute error was 0.33 eV (29% of the mean size) in rev-vdW-DF2, 0.49 (43%) in r²SCAN+rVV10, 0.33 (29%) in optB88-vdW and 0.29 (25%) in RPBE. In rev-vdW-DF2, all of them were too strong. RPBE's error is mostly that of NH₃ and two alkanes, which it binds too weakly or not at all. In rev-vdW-DF2, 7 differences between them of over 0.2 eV (0.61 on average) were 25% off, and 100% had the right sign. So rev-vdW-DF2 missed our pass mark (0.2 eV and 25%, with differences under 50% off and 85% right in sign). Trends between faces are barely tested. No measured case had a halogen, a precursor or a large ligand, or was on Mo or a compound."], "this_network": {"fragments": 33, "steps": {"with a saddle": 34, "with no saddle on their lowest proposed path": 6, "with an estimated top": 4, "dropped, since a fragment of theirs falls apart by itself": 2}, "layers": 6}, "how_steps_are_given": "Each functional's list is the reaction energy and the barrier (electronic, in eV), and log10 of the rate constant per second at 200, 300 and 400 °C. All are for the bare face, and count from reactants that lie apart, so crowding changes them. A rate is the constant times each reactant's coverage, and a landing's is for one site at its dose's pressure. The bonds and the prefactor are rev-vdW-DF2's, and the prefactor goes with the electronic barrier at 300 °C. The lists of fastest steps rank only scissions, chosen transfers and desorption, and not additions or most other reverse steps, which may be faster.", "cycle": {"simulation": "rev-vdW-DF2's at 225 °C", "outcome": "self-limited growth, off the film's composition", "its last cycle's balance for each Co atom, to two figures, without traces but with side reactions, which an endless supply of gas can make huge": "0.49 [CoCl2]2(g) + 1.3 AlI3(g) → 0.025 CoAl(s) + 0.97 Co(s) + 0.13 AlCl3(g) + 0.4 AlCl2I(g) + 0.77 AlClI2(g) + I2(g)", "doubt": "For its gases to leave at 225 °C, the model's crowding has to weaken their binding: I2's by at least 2.7 eV and AlClI2's by at least 1.6 eV. On a real face they may stay, or react in another way.", "route": "One closed route along that cycle's net flows, for one unit of Co. Others run beside it, so its net reaction needn't be the balance. On balance this route takes up no H2.", "net": {"reaction": "1/2 [CoCl2]2(g) + 2 AlI3(g) → Co(s) + 2 AlClI2(g) + I2(g)", "electronic energy, and free energy at 200, 300 and 400 °C with each gas at 1 bar, in eV": {"rev-vdW-DF2": [-0.87, -1.09, -1.12, -1.17], "r²SCAN+rVV10": [-0.27, -0.48, -0.52, -0.56], "optB88-vdW": [-0.99, -1.03, -1.07], "RPBE": [-0.45, -0.66, -0.7, -0.74]}, "by_other_methods": {"about": "Enthalpy at 298 K, partly from measurement. The gases and the solid's free atoms are in each method, in Gaussians, with rev-vdW-DF2's vibrations. The atoms condense by their elements' measured enthalpies of sublimation (CRC Handbook, 2000), and a compound forms from its elements in rev-vdW-DF2. It has no spin–orbit coupling, whose lowering of a heavy atom would put deposition further downhill. No rate or simulation uses it. Against the tabulated enthalpies of 12 reductions of gaseous halides and oxides by H₂, the mean absolute error was 0.46 eV (20% of the mean size) in ωB97M-V, 0.55 (23%) in ωB97M(2) and 0.35 (15%) in CCSD(T). So ωB97M-V missed our pass mark (0.5 eV and 15%). On the 26 reactions by which the slabs' methods were checked, the mean absolute error was 0.72 eV (21% of the mean size) in ωB97M-V, 0.85 (25%) in ωB97M(2) and 0.32 (9.4%) in CCSD(T). On the 3 that burn ligands, the mean absolute error was 1.68 eV (2.7% of the mean size) in ωB97M-V, 1.68 (2.7%) in ωB97M(2) and 0.32 (2.1%) in CCSD(T) (on the 1 that gave a value). No scored case had Rh or Ir. The double hybrid ωB97M(2) can break down on Ni and Co complexes: it gives 4.0 eV for Ni(CO)4 → Ni + 4 CO, over twice CCSD(T)'s 1.9. No scored case had Co.", "enthalpy_at_25_°C_eV": {"ωB97M-V": -0.31, "ωB97M(2)": -0.1}}}, "doses": [{"dose": "CoCl2", "sum": "1/2 [CoCl2]2(g) → Co(s) + 2 Cl*", "steps": [{"step": "[CoCl2]2(g) → 2 CoCl2*", "times": "1/2", "rev-vdW-DF2": [-4.54, 0.0, 3.7, 3.6, 3.3], "r²SCAN+rVV10": [-3.42, 0.0, 3.7, 3.5, 2.7], "optB88-vdW": [-4.41, 0.0, 3.7, 3.6, 3.1], "RPBE": [-2.47, 0.0, 3.1, 1.4, 0.1]}, {"step": "CoCl2* → CoCl* + Cl*", "note": "Its lowest proposed path had no saddle. Any further barrier is the height of a pose on that path over the lowest one.", "rev-vdW-DF2": [-0.54, 0.06, 13.0, 13.1, 13.1], "r²SCAN+rVV10": [11.3, 11.8, 12.2], "optB88-vdW": [-0.54, 0.02, 13.0, 13.1, 13.1], "RPBE": [-0.81, 0.0, 13.0, 13.1, 13.1], "log10_prefactor": 13.6}, {"step": "CoCl* → Co* + Cl*", "rev-vdW-DF2": [-0.03, 0.44, 7.5, 8.4, 8.9], "r²SCAN+rVV10": [-0.05, 0.41, 7.9, 8.6, 9.2], "optB88-vdW": [0.03, 0.47, 7.2, 8.1, 8.7], "RPBE": [0.27, 0.76, 4.2, 5.6, 6.6], "bonds_at_the_saddle": "Co–Cl 2.59 Å", "log10_prefactor": 12.2}, {"step": "Co* → Co(s)", "note": "r²SCAN+rVV10's energy is left out, since the adatom's borrowed change with spin wouldn't cancel against the solid's own. That functional's simulation still uses it.", "reaction_energy_eV": {"rev-vdW-DF2": -0.96, "optB88-vdW": -0.91, "RPBE": -0.7}}]}, {"dose": "AlI3", "sum": "2 AlI3(g) + 2 Cl* → 2 AlClI2(g) + I2(g)", "steps": [{"step": "AlI3(g) → AlI3*", "times": "2", "rev-vdW-DF2": [-3.56, 0.0, 4.6, 4.6, 4.5], "r²SCAN+rVV10": [-3.9, 0.0, 4.4, 4.6, 4.5], "optB88-vdW": [-3.36, 0.0, 4.6, 4.6, 4.5], "RPBE": [-2.09, 0.0, 4.6, 4.6, 4.5]}, {"step": "AlI3* → AlI2* + I*", "times": "2", "rev-vdW-DF2": [-0.5, 0.13, 11.1, 11.3, 11.5], "r²SCAN+rVV10": [-0.61, 0.19, 10.4, 10.7, 11.0], "optB88-vdW": [-0.5, 0.08, 11.5, 11.7, 11.8], "RPBE": [-0.59, 0.11, 11.2, 11.4, 11.6], "bonds_at_the_saddle": "Al–I 3.51 Å", "log10_prefactor": 12.4}, {"step": "AlI2* + Cl* → AlClI2*", "times": "2", "rev-vdW-DF2": [-0.19, 0.85, 4.2, 5.8, 6.9], "r²SCAN+rVV10": [-0.12, 1.0, 2.5, 4.4, 5.7], "optB88-vdW": [-0.17, 4.9, 6.4, 7.4], "RPBE": [-0.11, 0.99, 2.7, 4.6, 5.8], "bonds_at_the_saddle": "Al–Cl 3.06 Å", "log10_prefactor": 13.2}, {"step": "AlClI2* → AlClI2(g)", "times": "2", "rev-vdW-DF2": [3.53, 3.53, -19.1, -12.8, -8.3], "r²SCAN+rVV10": [3.88, 3.88, -22.9, -15.9, -11.0], "optB88-vdW": [3.33, 3.33, -17.0, -11.0, -6.8], "RPBE": [2.12, 2.12, -4.1, -0.4, 2.2], "log10_prefactor": 18.2}, {"step": "2 I* → I2(g)", "note": "No minimum was found for I2*, whose pieces stand for it.", "rev-vdW-DF2": [4.36, 4.36, -30.1, -22.2, -16.6], "r²SCAN+rVV10": [4.88, 4.88, -35.6, -26.7, -20.4], "optB88-vdW": [4.25, 4.25, -28.9, -21.2, -15.7], "RPBE": [3.38, 3.38, -19.7, -13.5, -9.3], "log10_prefactor": 16.2}]}]}, "competing_reactions": {"fastest_steps_of_each_reactant_and_ligand": {"CoCl2*": [{"step": "CoCl2* + AlI2* → AlClI2* + CoCl*", "note": "Its top isn't a converged saddle, but is held where a learned potential's was. In DFT further bonds parted beyond its top.", "rev-vdW-DF2": [0.0, 13.0, 13.1, 13.1], "r²SCAN+rVV10": [0.0, 12.7, 12.7, 12.7], "optB88-vdW": [-0.71, 0.0, 13.0, 13.1, 13.1], "RPBE": [-0.92, 0.0, 13.0, 13.1, 13.1], "log10_prefactor": 13.1}, {"step": "CoCl2* → CoCl* + Cl*", "values": "as above"}, {"step": "CoCl2* + Al* → AlCl* + CoCl*", "note": "Its top is the highest of several saddles.", "rev-vdW-DF2": [-1.04, 0.05, 12.3, 12.4, 12.4], "r²SCAN+rVV10": [0.11, 11.6, 11.8, 12.0], "optB88-vdW": [-1.12, 0.02, 12.5, 12.6, 12.6], "RPBE": [-1.73, 0.0, 13.0, 13.1, 13.1], "bonds_at_the_saddle": "Co–Cl 2.16 Å, Cl–Al 3.11 Å", "log10_prefactor": 12.8}, {"step": "CoCl2* → CoCl2(g)", "rev-vdW-DF2": [3.05, 3.05, -14.4, -8.9, -5.1], "r²SCAN+rVV10": [2.42, 2.42, -7.7, -3.4, -0.4], "optB88-vdW": [2.95, 2.95, -13.3, -8.0, -4.3], "RPBE": [1.76, 1.76, -0.7, 2.4, 4.6], "log10_prefactor": 17.9}], "AlI3*": [{"step": "AlI3* → AlI* + 2 I*, with no saddle by assumption", "note": "Many starts of AlI3* fell apart as they relaxed on the learned potential PET-MAD, so the simulation lets it split and rejoin with no saddle, beside any path that has one. DFT didn't test that.", "reaction_energy_eV": {"rev-vdW-DF2": -0.66, "r²SCAN+rVV10": -0.79, "optB88-vdW": -0.67, "RPBE": -0.8}}, {"step": "AlI3* → AlI2* + I*", "values": "as above"}, {"step": "AlI3* + CoCl2* → AlClI3* + CoCl*", "note": "Its top isn't a converged saddle, but is held where a learned potential's was.", "rev-vdW-DF2": [0.51, 0.57, 7.4, 8.5, 9.2], "r²SCAN+rVV10": [5.2, 6.7, 7.7], "optB88-vdW": [0.36, 0.46, 8.6, 9.5, 10.1], "RPBE": [0.08, 0.68, 6.3, 7.6, 8.5], "log10_prefactor": 13.5}, {"step": "AlI3* → AlI3(g)", "rev-vdW-DF2": [3.56, 3.56, -19.5, -13.1, -8.7], "r²SCAN+rVV10": [3.9, 3.9, -23.2, -16.2, -11.2], "optB88-vdW": [3.36, 3.36, -17.4, -11.4, -7.2], "RPBE": [2.09, 2.09, -3.9, -0.3, 2.3], "log10_prefactor": 18.1}], "H2*": [{"step": "H2* → H2(g)", "rev-vdW-DF2": [0.04, 0.04, 11.6, 11.5, 11.4], "r²SCAN+rVV10": [0.04, 0.04, 11.7, 11.6, 11.5], "optB88-vdW": [0.05, 0.05, 11.5, 11.4, 11.3], "RPBE": [0.0, 0.0, 12.1, 11.9, 11.8], "log10_prefactor": 11.9}, {"step": "H2* → 2 H*", "rev-vdW-DF2": [-1.43, 0.07, 10.5, 10.5, 10.6], "r²SCAN+rVV10": [-1.67, 0.01, 11.1, 11.1, 11.1], "optB88-vdW": [-1.3, 0.08, 10.3, 10.4, 10.5], "RPBE": [-1.2, 0.15, 9.6, 9.8, 10.0], "bonds_at_the_saddle": "H–H 0.76 Å", "log10_prefactor": 11.1}, {"step": "H2* + Cl* → HCl* + H*", "note": "Its top isn't a converged saddle, but is held where a learned potential's was.", "rev-vdW-DF2": [0.59, -3.0, -0.7, 0.8], "r²SCAN+rVV10": [0.64, 1.32, -2.9, -0.7, 0.9], "optB88-vdW": [0.64, 1.42, -3.9, -1.5, 0.2], "RPBE": [1.45, -4.2, -1.8, 0.0], "log10_prefactor": 11.0}]}, "the_precursor_alone": {"about": "One dose and purge of the precursor on the clean face at 400 °C, in rev-vdW-DF2's simulation.", "gases_given_off_less_taken_up_per_nm2": {"CoCl2(g)": -19, "Cl2(g)": 12, "AlCl3(g)": 7.5, "[CoCl2]2(g)": -4.4}, "left_on_each_nm2": {"Cl*": 8.8, "Co*": 0.31}, "doubt": "For its gases to leave at 400 °C, the model's crowding has to weaken their binding: Cl2's by at least 2.5 eV. On a real face they may stay, or react in another way.", "one_of_its_routes": "CoCl2(g) → Co(s) + Cl2(g)", "steps": [{"step": "CoCl2(g) → CoCl2*", "rev-vdW-DF2": [-3.05, 0.0, 1.3, 2.7, 3.5], "r²SCAN+rVV10": [-2.42, 0.0, 2.1, 3.2, 3.7], "optB88-vdW": [-2.95, 0.0, 1.7, 3.0, 3.6], "RPBE": [-1.76, 0.0, 3.7, 3.8, 3.8]}, {"step": "CoCl2* → CoCl* + Cl*", "values": "as above"}, {"step": "CoCl* → Co* + Cl*", "values": "as above"}, {"step": "2 Cl* → Cl2(g)", "note": "No minimum was found for Cl2*, whose pieces stand for it.", "rev-vdW-DF2": [4.8, 4.8, -34.6, -25.8, -19.7], "r²SCAN+rVV10": [5.37, 5.37, -40.6, -30.8, -23.9], "optB88-vdW": [4.77, 4.77, -34.2, -25.5, -19.4], "RPBE": [3.88, 3.88, -24.8, -17.8, -12.8], "log10_prefactor": 16.4}, {"step": "Co* → Co(s)", "values": "as above"}]}, "by_thermodynamics": {"about": "Each reactant's most favourable overall reaction by itself or with the film, whatever its rate, among the calculated solids and this network's gases, by rev-vdW-DF2's free energy at 300 °C.", "CoCl2": {"reaction": "4/3 CoAl(s) + [CoCl2]2(g) → 4/3 AlCl3(s) + 10/3 Co(s)", "electronic energy, and free energy at 200, 300 and 400 °C with each gas at 1 bar, in eV": {"rev-vdW-DF2": [-5.51, -4.16, -3.89, -3.63], "r²SCAN+rVV10": [-5.02, -3.66, -3.4, -3.13], "optB88-vdW": [-5.7, -4.35, -4.08, -3.82], "RPBE": [-3.3, -1.94, -1.68, -1.41]}, "agreement": "The functionals agree on the sign at 300 °C, where they differ by up to 2.40 eV, or 74% of its mean size."}, "AlI3": "none", "H2": "none"}, "decomposition_in_the_gas": {"method": "Single points in Gaussian bases in our DFT code, on PBE0-D3(BJ) structures, for the single steps that a search with the learned potential OrbMol-v2 found likeliest. Saddles have transition-state theory's rates, and bonds that break without one a ceiling, from rejoining at every collision. The rates are for 10 Pa of the vapour in 100 Pa of N2, and are forward ones alone, so less is lost where the products rejoin. Surfaces, chains and routes of several steps aren't counted, and can be far faster. Against 5 measured rates of silanes' and aluminium alkyls' eliminations at high pressure, the rates were off by a mean factor of 18.1 in ωB97M-V, 19.8 in PBE0-D3(BJ) and 86.0 in r²SCAN-D4. As free-energy barriers, in ωB97M-V, 8 differences between them of over 0.2 eV (0.68 on average) were 29% off, and 100% had the right sign. So ωB97M-V missed our pass mark (tenfold, with differences under 50% off and 85% right in sign). No transition metal's rate was checked, nor the slowing at low pressure. These rates aren't in the simulation.", "CoCl2": {"fastest_at_400_°C": "CoCl2 → CoCl + Cl", "doubts": ["The splitting of Co2Cl4 isn't counted as decomposition. In ωB97M-V, under 0.1% of the formula units in 10 Pa are single CoCl2 at 100 °C, and 99.2% at 400 °C. The total lacks their reactions with each other, and the oligomers' own channels."], "log10 of a ceiling on the calculated channels' forward rate per second at 200, 300 and 400 °C": {"ωB97M-V": [-34.8, -26.1, -20.5], "PBE0-D3(BJ)": [-35.9, -26.8, -21.1], "r²SCAN-D4": [-36.8, -27.6, -21.7], "ωB97M(2)": [-34.3, -25.6, -20.1], "CCSD(T)": [-36.7, -27.6, -21.9]}}, "AlI3": {"fastest_at_400_°C": "AlI3 → AlI2 + I", "log10 of a ceiling on the calculated channels' forward rate per second at 200, 300 and 400 °C": {"ωB97M-V": [-21.0, -15.3, -11.3], "PBE0-D3(BJ)": [-20.9, -15.2, -11.2], "r²SCAN-D4": [-20.4, -14.8, -10.9], "ωB97M(2)": [-22.0, -16.1, -12.0], "CCSD(T)": [-21.9, -16.1, -12.0]}, "notes_on_the_results": {"doubts": ["The splitting of Al2I6 isn't counted as decomposition. In ωB97M-V, 14.1% of the formula units in 10 Pa are single AlI3 at 100 °C, and 100% at 400 °C. The total lacks their reactions with each other, and the oligomers' own channels."]}}, "H2": {"fastest_at_400_°C": "H2 → 2 H", "log10 of a ceiling on the calculated channels' forward rate per second at 200, 300 and 400 °C": {"ωB97M-V": [-39.8, -31.6, -25.8], "PBE0-D3(BJ)": [-38.0, -30.1, -24.5], "r²SCAN-D4": [-39.4, -31.3, -25.6], "ωB97M(2)": [-39.8, -31.6, -25.8], "CCSD(T)": [-40.2, -31.9, -26.1]}}}}, "simulated_growth": {"about": "Simulated every 25 °C. Growth is the metal's atoms a nm² in the last cycle, and counts from 0.15. It's unlimited, as in chemical vapour deposition, if it's over 30 or if a dose of the precursor by itself still deposits over a quarter as much after 200 to 1,900 s of it, on the shared steps, which lack any traps or routes that this cycle's add. That deposit may then still be changing, by tenfold or more. What one reactant deposits otherwise is named at about that share, and etching is a net loss of the metal. Such rates assume an endless supply of gas. Self-limited growth needn't be saturated, since the cycle may clear the residues that stop a reactant by itself. A window is where growth is self-limited, the metal's share of the deposit is within 9 at.% of the film's, the precursor doesn't go on depositing with its residues, and no foreign solid is named. One is named only if it's favoured at the end of every dose (in unlimited growth, of the precursor's), among the elements and the incomplete set of compounds, nearly all binary, that were calculated. The face also has to hold over one atom a nm² of each of its foreign elements, even if only in whole ligands, so a solid may be favoured within a window too. Of several, the one that gains most for each of its atoms is named, though another may be more stable. All four functionals put every checked deposition from a halide, a carbonyl or RuO4 too far uphill, by about half of its enthalpy's mean size, so a lack of growth, or etching, may be false even where they agree.", "doubt": "For this halide the functionals may err downhill. rev-vdW-DF2's enthalpy of 1/2 [CoCl2]2(g) → Co(s) + Cl2(g) at 25 °C is 0.99 eV, 40% under ωB97M-V's 1.66 (which uses the metal's measured sublimation), and optB88-vdW's is near it. So their growth, above all by the precursor alone, may be false or begin too cold. Any metal from the precursor by itself grows at this compound face's rates, though it would soon cover the face, so such growth may be false. In rev-vdW-DF2 CoCl2's dose is over 10,000 times its vapour pressure at 50 to 225 °C, so it would probably just condense there. The model doesn't let it, so any growth there may be false. In rev-vdW-DF2 at 400 °C a dose converts or removes nearly all of the main solid in the one layer within reach, so with a deeper reach it might go on. Near or below the simulated amounts of Cl*, DFT's layers rebuild the face or react, so their saturation is unsure, and a real face may go on reacting.", "rev-vdW-DF2": {"outcomes": {"50 to 75 °C": "no growth of CoAl", "100 to 325 °C": "self-limited growth, off the film's composition", "350 to 375 °C": "unlimited growth, off the film's composition", "400 to 425 °C": "unlimited growth, off the film's composition; a dose converts or removes nearly all of the main solid within reach, so the amounts may depend on that assumed depth", "450 to 650 °C": "unlimited growth; a dose converts or removes nearly all of the main solid within reach, so the amounts may depend on that assumed depth"}, "°C": [100, 150, 200, 250, 300, 350, 400], "Co in a cycle": [0.35, 2.0, 2.5, 2.9, 4.0, 9.4, 22], "Al in a cycle": [0, 0, 0.029, 0.075, 0.11, 1.0, 8.0], "Co from the precursor alone": [0, 0, 0, 0.029, 0.38, 2.8, 12], "at_75_°C_where_the_cycles_give_no_growth": {"left_on_each_nm2": {"Cl*": 8.7, "H*": 8.6, "I*": 6.1}, "most_limiting_step": "2 I* → I2(g), in the dose and purge of AlI3. Its barrier on the bare face is 4.36 eV. Made ten times faster both ways, it raises the growth a few cycles later from 0.061 to 0.17, the most of 6 tried that pile up no residue. Over the last 20 of 200 more cycles the mean growth is 0.18 with that haste, and 0.061 without."}}, "r²SCAN+rVV10": {"outcomes": {"50 °C": "no growth of CoAl, with solid CoCl2 favoured", "75 to 100 °C": "no growth of CoAl", "125 to 500 °C": "self-limited growth, off the film's composition", "525 °C": "self-limited growth, off the film's composition; a dose converts or removes nearly all of the main solid within reach, so the amounts may depend on that assumed depth", "550 to 650 °C": "self-limited growth; a dose converts or removes nearly all of the main solid within reach, so the amounts may depend on that assumed depth"}, "°C": [100, 150, 200, 250, 300, 350, 400], "Co in a cycle": [0.03, 1.0, 2.5, 2.5, 2.5], "Al in a cycle": [0, 0, 0, 0.018, 0.017, 0.014, 0.017], "Co from the precursor alone": [0, 0, 0, 0, 0, 0, 0], "at_100_°C_where_the_cycles_give_no_growth": {"left_on_each_nm2": {"H*": 8.8, "Cl*": 8.7, "I*": 6.4}, "most_limiting_step": "2 I* → I2(g), in the dose and purge of AlI3. Its barrier on the bare face is 4.88 eV. Made ten times faster both ways, it raises the growth a few cycles later from 0.03 to 0.091, the most of 6 tried that pile up no residue. Over the last 20 of 200 more cycles the mean growth is 0.091 with that haste, and 0.03 without."}}, "optB88-vdW": {"outcomes": {"50 to 75 °C": "no growth of CoAl", "100 to 425 °C": "self-limited growth, off the film's composition", "450 to 475 °C": "self-limited growth, off the film's composition; a dose converts or removes nearly all of the main solid within reach, so the amounts may depend on that assumed depth", "500 to 525 °C": "self-limited growth; a dose converts or removes nearly all of the main solid within reach, so the amounts may depend on that assumed depth", "550 to 575 °C": "unlimited growth; a dose converts or removes nearly all of the main solid within reach, so the amounts may depend on that assumed depth", "600 to 650 °C": "unlimited growth, off the film's composition"}, "°C": [100, 150, 200, 250, 300, 350, 400], "Co in a cycle": [0.19, 1.8, 2.5, 3.6, 5.3, 8.0], "Al in a cycle": [0, 0, 0, 0.0093, 0.0062, 0.14, 1.0], "Co from the precursor alone": [0, 0, 0, 0.0066, 0.065, 0.35, 1.1], "at_75_°C_where_the_cycles_give_no_growth": {"left_on_each_nm2": {"Cl*": 8.7, "I*": 6.6, "H*": 6.2}, "most_limiting_step": "2 I* → I2(g), in the dose and purge of AlI3. Its barrier on the bare face is 4.25 eV. Made ten times faster both ways, it raises the growth a few cycles later from 0.038 to 0.084, the most of 6 tried that pile up no residue. Over the last 20 of 200 more cycles the mean growth is 0.084 with that haste, and 0.038 without."}}, "RPBE": {"outcomes": {"50 to 75 °C": "no growth of CoAl", "100 to 400 °C": "self-limited growth, off the film's composition", "425 to 450 °C": "self-limited growth, off the film's composition; a dose converts or removes nearly all of the main solid within reach, so the amounts may depend on that assumed depth", "475 to 500 °C": "self-limited growth; a dose converts or removes nearly all of the main solid within reach, so the amounts may depend on that assumed depth", "525 to 650 °C": "etching; a dose converts or removes nearly all of the main solid within reach, so the amounts may depend on that assumed depth"}, "°C": [100, 150, 200, 250, 300, 350, 400], "Co in a cycle": [0.17, 0.41, 0.27, 0.56, 2.9, 4.8], "Al in a cycle": [0, 0, 0, 0, 0.01, 0.12, 0.89], "Co from the precursor alone": [-0.088, 0, 0, 0, 0, 0, 0], "at_75_°C_where_the_cycles_give_no_growth": {"left_on_each_nm2": {"Cl*": 6.2, "I*": 4.4, "H*": 4.4, "Co*": 0.17}, "most_limiting_step": "2 I* → I2(g), in the dose and purge of AlI3. Its barrier on the bare face is 3.38 eV. Made ten times faster both ways, it raises the growth a few cycles later from 0.11 to 0.24, the most of 8 tried that pile up no residue. Over the last 20 of 200 more cycles the mean growth is 0.24 with that haste, and 0.11 without."}}, "rev-vdW-DF2, if every adsorbate crowds every other": {"50 °C": "no growth of CoAl, with solid AlCl3 favoured", "75 °C": "no growth of CoAl", "100 to 125 °C": "self-limited growth, off the film's composition", "150 °C": "no growth of CoAl", "175 to 325 °C": "self-limited growth, off the film's composition", "350 to 375 °C": "unlimited growth, off the film's composition", "400 to 425 °C": "unlimited growth, off the film's composition; a dose converts or removes nearly all of the main solid within reach, so the amounts may depend on that assumed depth", "450 to 650 °C": "unlimited growth; a dose converts or removes nearly all of the main solid within reach, so the amounts may depend on that assumed depth"}, "rev-vdW-DF2, if a metal atom can join or leave the film with one halogen, as at a kink": {"50 to 75 °C": "no growth of CoAl", "100 to 300 °C": "self-limited growth, off the film's composition", "325 to 375 °C": "unlimited growth, off the film's composition", "400 to 425 °C": "unlimited growth, off the film's composition; a dose converts or removes nearly all of the main solid within reach, so the amounts may depend on that assumed depth", "450 to 650 °C": "unlimited growth; a dose converts or removes nearly all of the main solid within reach, so the amounts may depend on that assumed depth"}}, "one_simulated_cycle": {"about": "Cycle 5 of rev-vdW-DF2's simulation at 225 °C, on each nm². Only the largest amounts are given.", "doses": [{"dose": "CoCl2", "gases_given_off_less_taken_up": {"[CoCl2]2(g)": -1.4, "AlCl3(g)": 0.37, "H2(g)": 0.28, "HCl(g)": 0.091, "CoCl2(g)": -0.059}, "left_after_its_purge": {"Cl*": 8.8, "I*": 4.4, "H*": 0.69, "Co*": 0.059}, "change_in_solids": {"Co(s)": 3.2, "CoAl(s)": -0.37}}, {"dose": "AlI3", "gases_given_off_less_taken_up": {"AlI3(g)": -3.5, "I2(g)": 2.9, "AlClI2(g)": 2.2, "AlCl2I(g)": 1.1, "H2(g)": 0.16, "[AlI3]2(g)": -0.087}, "left_after_its_purge": {"I*": 4.4, "Cl*": 4.4, "H*": 0.36, "Co*": 0.059}, "change_in_solids": {"CoAl(s)": 0.44, "Co(s)": -0.44}}, {"dose": "H2", "gases_given_off_less_taken_up": {"H2(g)": -0.49}, "left_after_its_purge": {"I*": 4.4, "Cl*": 4.4, "H*": 1.3, "Co*": 0.059}, "change_in_solids": {}}]}, "simulated_window_up_to_400_°C": {"rev-vdW-DF2": "none", "r²SCAN+rVV10": "none", "optB88-vdW": "none", "RPBE": "none", "agreement": "No functional has one.", "rev-vdW-DF2, if every adsorbate crowds every other": "none", "rev-vdW-DF2, if a metal atom can join or leave the film with one halogen, as at a kink": "none", "self-limited growth, without the window's other conditions": {"rev-vdW-DF2": "100 to 325 °C", "r²SCAN+rVV10": "125 to 400 °C", "optB88-vdW": "100 to 400 °C", "RPBE": "100 to 400 °C"}}}